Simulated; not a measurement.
{"material": "amorphous Nb₄₇Ti₃₈Si₁₅ oxide", "nominal_atomic_percent": {"Nb": 14.53, "O": 69.09, "Si": 4.64, "Ti": 11.75}, "how_its_cells_were_made": "The learned potential PET-MAD-S 1.6 cooled 6 melts of about 99 atoms (starting temperature 3300 to 4200 K) at 72 to 93 K/ps, with its pressure corrected to DFT's, to 45% of their starting temperature, and then to 300 K in a few ps. VASP, in r²SCAN+rVV10 without spin, then relaxed each glass's atoms and volume at 0 K. Springs kept the hot anions from pairing. So fast a quench leaves more disorder than a real glass has, and the composition may really crystallise or unmix.", "cell": "Number 3 of 6. One cell's values scatter about the glass's.", "atoms_in_the_cell": {"Nb": 14, "O": 69, "Si": 5, "Ti": 12}, "structure": {"method": "A learned potential's quench, last relaxed in r²SCAN+rVV10 by our DFT code.", "cubic_cell_side_angstrom": 11.167, "positions_angstrom": {"Nb": [[8.93, 7.38, 8.75], [5.6, 9.14, 5.87], [6.31, 9.63, 9.32], [2.56, 4.01, 8.46], [2.85, 6.39, 10.47], [10.57, 1.57, 6.04], [9.6, 1.51, 9.58], [7.66, 2.86, 6.56], [7.82, 2.99, 1.15], [0.87, 7.57, 2.16], [5.85, 7.5, 1.26], [1.2, 8.82, 8.28], [0.23, 4.15, 3.56], [5.44, 2.09, 9.64]], "O": [[10.83, 11.04, 4.89], [10.78, 2.33, 4.19], [10.78, 2.79, 10.2], [9.93, 6.97, 2.09], [9.02, 6.85, 4.99], [4.67, 4.52, 4.4], [4.53, 6.59, 11.15], [5.3, 9.13, 7.82], [7.54, 7.28, 7.55], [2.91, 3.9, 6.62], [5.45, 7.06, 5.89], [1.98, 3.49, 4.16], [6.46, 3.05, 10.77], [8.04, 9.25, 8.97], [10.92, 1.07, 7.82], [6.49, 3.69, 2.34], [1.6, 7.48, 6.99], [0.32, 5.2, 5.7], [0.6, 8.47, 4.59], [4.07, 2.02, 5.27], [0.42, 3.83, 1.76], [7.47, 6.63, 1.45], [2.15, 10.56, 4.18], [2.01, 2.2, 8.94], [6.24, 8.97, 2.39], [8.41, 10.77, 3.49], [4.72, 6.79, 2.54], [9.88, 3.45, 6.62], [10.51, 0.04, 1.74], [10.71, 5.7, 10.71], [6.31, 0.84, 1.71], [9.55, 8.08, 10.74], [8.8, 2.07, 2.45], [0.27, 8.93, 1.09], [8.85, 4.42, 0.81], [4.32, 9.06, 4.4], [8.3, 2.22, 8.38], [9.86, 6.0, 7.73], [10.6, 8.54, 8.41], [8.22, 10.03, 0.75], [2.07, 7.95, 9.77], [5.78, 8.8, 10.9], [0.68, 4.4, 8.17], [7.24, 8.82, 5.37], [5.93, 2.11, 7.35], [4.23, 1.36, 10.87], [6.25, 0.3, 9.39], [3.21, 5.81, 8.72], [4.16, 2.28, 2.61], [1.34, 10.11, 6.66], [9.53, 4.63, 3.61], [5.59, 11.09, 5.83], [8.11, 6.24, 9.96], [1.53, 1.75, 6.12], [3.73, 0.73, 7.55], [3.87, 10.59, 2.19], [10.21, 10.9, 10.04], [2.11, 4.48, 10.53], [7.45, 4.7, 6.48], [0.78, 6.04, 3.46], [6.87, 6.07, 4.05], [8.76, 1.3, 5.89], [4.36, 3.42, 8.96], [8.52, 1.6, 11.04], [2.99, 6.56, 4.85], [1.69, 6.49, 0.93], [1.74, 10.51, 9.07], [6.74, 2.56, 4.93], [2.48, 8.44, 2.65]], "Si": [[2.61, 2.8, 5.46], [4.84, 1.18, 6.49], [3.24, 9.67, 3.36], [10.72, 4.8, 7.09], [0.92, 10.0, 5.08]], "Ti": [[9.18, 6.44, 0.36], [8.65, 6.19, 3.38], [7.26, 10.47, 2.17], [9.82, 0.73, 3.18], [1.32, 6.8, 5.32], [1.87, 0.74, 7.95], [10.0, 9.9, 0.34], [4.74, 6.3, 4.33], [0.36, 4.2, 11.1], [4.5, 0.97, 1.49], [5.46, 3.09, 3.69], [7.39, 6.54, 5.85]]}}, "density": {"method": "The volume that VASP's r²SCAN+rVV10 gave after the learned potential's quench.", "known_error": "It was 4% from the measured density (root mean square) in 45 oxide glasses and dense films.", "g_per_cm3": 3.72}, "thermal_conductivity": {"method": "Calculated by the harmonic theory of Allen and Feldman, in r²SCAN+rVV10 without spin, by our plane-wave PAW DFT code. That relaxed the cell's atoms again at its volume, to 0.003 eV/Å, and found its force constants by perturbation theory, at 500 eV and Γ. They were interpolated to 4×4×4 wavevectors, with the long-ranged forces of the Born charges. A mode's diffusivity sums its couplings to the others by the heat flux, and we gave that sum's delta function a Gaussian's standard deviation of 1.2 meV, which is four spacings of the lower half of the modes. The modes have Bose–Einstein statistics, and the structure is frozen at every temperature. Anharmonicity, the long free paths of sound waves, any electrons' heat and a film's interfaces are left out.", "known_error": "It usually reads low, and it failed its check on films. For about 55 bulk oxide glasses at room temperature, it gave a median 0.8 of the measured value, and 0.65 to 1.1 for eight in ten. About a quarter of those were measured as diffusivities, which we multiplied by our own heat capacities. For 19 oxide and nitride films the median was 0.8 too, but that range was 0.5 to 1.6, and it predicted the changes between one laboratory's films no better than assuming none. In–Zn and In–Ga–Zn oxides read 0.45 to 0.75, and no oxide of Hf or Zr could be checked. Other temperatures are nearly unchecked, and the cold values can be much lower still, as Si₃N₄'s was at 100 K.", "at_300_k_w_per_m_k": 0.836, "along_x_y_and_z_at_300_k_w_per_m_k": [0.79, 0.856, 0.861], "by_temperature_w_per_m_k": {"100 K": 0.434, "150 K": 0.59, "200 K": 0.698, "250 K": 0.777, "300 K": 0.836, "400 K": 0.915, "500 K": 0.962, "600 K": 0.992}}, "dielectric_response": {"method": "Perturbation theory in r²SCAN+rVV10 by our DFT code, on a shifted 2×2×2 mesh, with the ions' part from the harmonic modes at Γ. One soft mode can dominate that part in a cell.", "known_error": "These weren't themselves checked against measurements. In 356 oxide cells both constants were a median 2% above those of a method in VASP, whose static constant erred by about 25% against measured oxides. That one was 1.6 to 1.8 times too high for five of nine films with much La or Zr, and only 0.4 to 0.6 of the four highest measured constants, those of Nb₂O₅, SrTa₂O₆, LaLuO₃ and a bismuth borate.", "electronic_dielectric_constant": 4.21, "static_dielectric_constant": 18.1, "mean_born_charges_e": {"Nb": 6.15, "O": -2.41, "Si": 4.03, "Ti": 5.0}}, "run_times": ["r²SCAN+rVV10 relaxation, perturbation theory with a field and Allen–Feldman sums in our DFT code (100 atoms): 561 s on 16 vCPUs (AMD EPYC)."]}